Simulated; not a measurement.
{"formula": "NaLuS2", "space_group": "R-3m", "property": "the gap in a hybrid made for molecules, with unscreened exchange at long range", "method": {"name": "a long-range corrected hybrid, starting from the crystal as relaxed in r²SCAN", "program": "dft", "settings": {"hybrid": "CAM-B3LYP"}, "run_in": "CAM-B3LYP", "as_run": ["The DFT code calculated the crystal as relaxed in r²SCAN, with no atom moved, in CAM-B3LYP, which has 19% exact exchange at short range and 65% at long range, with parameters fitted to molecules."], "in_general": "CAM-B3LYP (Yanai et al., 2004) and LC-ωPBE (Vydrov and Scuseria, 2006) lack a crystal's screening. Spin–orbit coupling and zero-point motion are left out. Allowing for those, in our tests CAM-B3LYP's gaps were 1 to 3 eV too wide in semiconductors and main-group oxides, and LC-ωPBE's 4 to 5, reaching 5 and 7 with partly filled d shells. CAM-B3LYP was within about 1 eV in alkali halides and alkaline-earth fluorides. The DFT code gives the levels and the moments. Our own scripts find the band edges, taking levels between the k-mesh's points from a like hybrid of shorter range."}, "notes": ["The DFT code calculated the crystal as relaxed in r²SCAN, with no atom moved, in CAM-B3LYP, which has 19% exact exchange at short range and 65% at long range, with parameters fitted to molecules."], "values": {"band_gap_by_CAM-B3LYP_in_eV": 6.09}, "structure": {"cell": {"a": 3.886, "c": 19.825}, "sites": [["Na", "3a", 0, 0, 0], ["Lu", "3b", 0, 0, 0.5], ["S", "6c", 0, 0, 0.2414]], "relaxed_in": "r²SCAN", "starting_structure": "a measured one from the Crystallography Open Database"}, "notes_on_the_results": {"notes": ["Band gap (CAM-B3LYP): 6.09 eV, indirect, from Γ to the zone-boundary point k = (0, 0.5, 1). The least direct gap is 7.28 eV, at the zone-boundary point k = (0, 0.5, 1). r²SCAN's own gap is 2.68 eV, and its least direct gap is 3.67 eV. Here k is in the reciprocal axes of the conventional cell."]}, "run_times": {"this_calculation": ["CAM-B3LYP single point (4 atoms, 108 k-points): 12 s on 16 vCPUs (AMD EPYC).", "The DFT code, double-range-separated hybrid single point with band energies (4 atoms, 108 k-points, bands at 2 k-points): 15 s on 16 vCPUs (AMD EPYC).", "Together these used 7.2 vCPU-minutes."]}}